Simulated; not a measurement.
{"formula": "Li4GdOsO6", "space_group": "C2", "property": "band gap", "method": {"name": "HSE06, without phonons or spin–orbit coupling", "program": "dft", "known_error": "In our one test on a magnet of a 4d or 5d metal HSE06's gap was about 2 eV wider than the measured one, and in 44 magnetic insulators of 3d metals it missed by 0.7 eV on average."}, "notes": ["Whether the gap is direct is judged in the zone of the magnetic cell, which is twice as large as the crystal's primitive cell and folds its bands.", "Excitations within a partly filled d shell can absorb light far below this gap.", "Spin–orbit coupling, which is left out, may change this gap.", "The remaining notes are on the crystal's structure and ground state.", "The magnetic orders were compared without spin–orbit coupling, which is strong on Os, and can change which is lowest.", "r²SCAN can choose the wrong magnetic order, or give one to a crystal that really has none."], "values": {"band_gap_eV": 2.82, "gap_type": "indirect, but nearly direct", "least_direct_gap_eV": 2.84, "band_gap_with_spin_orbit_eV": null}, "structure": {"cell": {"a": 5.332, "b": 9.603, "c": 5.162, "beta": 106.98}, "sites": [["Li", "2a", 0, 0, 0], ["Li", "2a", 0, 0.2711, 0], ["Li", "2a", 0, 0.6744, 0], ["Li", "2b", 0, 0.8041, 0.5], ["Gd", "2b", 0, 0.4706, 0.5], ["Os", "2b", 0, 0.1406, 0.5], ["O", "4c", 0.2062, -0.0065, 0.7357], ["O", "4c", 0.2355, 0.145, 0.2647], ["O", "4c", 0.2229, 0.2864, 0.7349]], "relaxed_in": "r²SCAN", "starting_structure": "a calculated one from the Open Quantum Materials Database"}, "ground_state": {"method": "r²SCAN", "program": "dft", "energy_above_hull_meV_per_atom": 40, "band_gap_eV": 1.56, "band_gap_with_spin_orbit_eV": 1.37, "magnetic_order": "antiferromagnetic"}, "notes_on_the_results": {"notes": ["HSE06 with spin–orbit coupling isn't set up here for magnets. The change that the coupling makes in r²SCAN would leave a gap of 2.63 eV, but what it does to this partly filled shell there needn't hold in HSE06."]}, "run_times": {"this_property": ["HSE06 single point with band energies (24 atoms, 30 k-points, bands at 6 k-points, spin-polarised): 1.7 min on 16 vCPUs (Intel Xeon)."]}}